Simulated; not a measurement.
{"formula": "Sr2InZrS5", "space_group": "Cmc2_1", "property": "band gap and magnetic moments under pressure", "method": {"name": "r²SCAN, from cells of slightly less and more volume with the shape and atoms relaxed, at 0 K", "program": "dft", "known_error": "In our tests of r²SCAN on nine mostly stiff crystals without moments, the gap's dE/d ln V was on average 1.0 eV from the measured one and its dE/dP 7 meV per GPa, though a soft crystal's error per GPa can be many times that, and those tests say nothing of a magnet's slopes."}, "notes": ["The remaining notes are on the crystal's structure and ground state.", "A non-collinear magnetic order, of which none was calculated, may be lower.", "r²SCAN can choose the wrong magnetic order, or give one to a crystal that really has none."], "caution": "Some of these results are doubtful; see the notes after them.", "values": {"gap_slope_with_pressure_meV_per_GPa": -1.3, "gap_slope_with_log_volume_eV": 0.06, "least_direct_gap_slope_with_log_volume_eV": 0.1, "log_moment_slope_with_log_volume": null, "hydrostatic_bulk_modulus_GPa": 47.8}, "structure": {"cell": {"a": 3.928, "b": 17.223, "c": 12.577}, "sites": [["Sr", "4a", 0, 0.1191, 0], ["Sr", "4a", 0, 0.1411, 0.4079], ["In", "4a", 0, 0.4883, 0.2428], ["Zr", "4a", 0, 0.2147, 0.694], ["S", "4a", 0, 0.0615, 0.6474], ["S", "4a", 0, 0.2853, 0.0547], ["S", "4a", 0, 0.3071, 0.3315], ["S", "4a", 0, 0.3664, 0.6925], ["S", "4a", 0, 0.4935, 0.9319]], "relaxed_in": "r²SCAN", "starting_structure": "a calculated one from the Alexandria database"}, "ground_state": {"method": "r²SCAN", "program": "dft", "energy_above_hull_meV_per_atom": 94, "band_gap_eV": 0.1, "magnetic_order": "antiferromagnetic"}, "notes_on_the_results": {"notes": ["Those differ slightly, which adds to the error of any difference between the runs, and can by itself fail a check.", "With 1% less and more volume (steps of 0.01 in ln V), and the shape and atoms relaxed, in the same magnetic order, the pressure changes by +0.49 and −0.47 GPa, which is a bulk modulus of 47.8 GPa. Each 1% of volume changes a by 0.23%, b by 0.44% and c by 0.32%.", "The r²SCAN gap changes by −1 meV when squeezed and by 0 meV when stretched, so dE/d ln V is 0.06 eV and dE/dP is −1.3 meV per GPa.", "The least direct gap changes by −1 meV when squeezed and by +1 meV when stretched, so its dE/d ln V is 0.10 eV and its dE/dP is −2.0 meV per GPa.", "The integral of the spin density's size, which is 0.10 μB per atom, changes by +0.65% when squeezed and by −0.16% when stretched. Those make no single slope, as where the spin state changes. The squeezed side alone gives a d ln m/d ln V of −0.65 and the stretched side −0.16, and neither counts as a result.", "Its elastic constants didn't settle whether the structure is mechanically stable, and these results are for it with its symmetry kept.", "A slope of under 1 eV in the volume is within the method's error, so even its sign is unsure.", "The remaining notes are on the crystal's structure and ground state.", "The crystal's relaxation moved far from the starting structure.", "In its magnetic order, a distortion shifts atoms by up to 0.05 Å, which is averaged out in the structure that is given.", "Calculated moments can open a gap as narrow as this crystal's in one that is really a metal, as r²SCAN's do in TaSe₂, though a real gap may also be wider."]}, "run_times": {"this_property": ["r²SCAN relaxation in a fixed cell, 6 runs (72 atoms, 30 k-points, spin-polarised): from 4.8 min (4 steps) to 8.4 min (6 steps) on 16 vCPUs (AMD EPYC), summing to 38 min.", "r²SCAN relaxation in a fixed cell, 5 runs (72 atoms, 30 k-points, spin-polarised): from 29 min (5 steps) to 72 min (8 steps) on 16 vCPUs (AMD EPYC), summing to 4.3 h.", "r²SCAN single point with band energies, 3 runs (72 atoms, 30 k-points, bands at 83 k-points, spin-polarised): 8.8 to 11 min each on 16 vCPUs (AMD EPYC), summing to 29 min.", "Together these used 87 vCPU-hours."]}}